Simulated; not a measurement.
{"formula": "Sr3(AsO4)2", "space_group": "R-3m", "property": "electronic permittivity and Born charges", "method": {"name": "HSE06 perturbation theory, with the ions held, on the structure from r²SCAN", "program": "dft", "known_error": "In our tests of HSE06 on 19 crystals without moments, the electronic permittivity was typically 2% from the measured one, and at worst 35% too low."}, "notes": ["The indices and the reflectance, at normal incidence, hold well below the gap and above the vibrations, and the polarisability is by Clausius and Mossotti's relation. A single permittivity is a mean over directions, and the single index and the reflectance follow from the mean electronic permittivity. The principal indices are listed lowest first, and the birefringence is their spread.", "Tensors have x along a and y in the plane of a and b, and a Born tensor is that of the atom at its site's listed position, with a row for each direction of the field. An element's sites are numbered in the structure's order.", "The structure's stability wasn't tested in HSE06.", "The remaining notes are on the crystal's structure and ground state.", "The gap in r²SCAN is typically 20 to 30% too narrow, by our tests."], "caution": "The crystal's structure or ground state is in some doubt; see the notes after the results.", "values": {"electronic_permittivity": 3.06, "refractive_index": 1.75, "principal_refractive_indices": [1.743, 1.743, 1.761], "birefringence": 0.018, "reflectance_below_the_gap": 0.074, "electronic_polarisability_Å3_per_formula_unit": 17.6, "electronic_permittivity_tensor": [[3.04, 0, 0], [0, 3.04, 0], [0, 0, 3.1]], "born_charges_e": [{"site": "Sr1", "mean": 2.54, "tensor": [[2.57, 0, 0], [0, 2.57, 0], [0, 0, 2.48]]}, {"site": "Sr2", "mean": 2.7, "tensor": [[2.54, 0, 0], [0, 2.54, 0], [0, 0, 3.03]]}, {"site": "As", "mean": 3.29, "tensor": [[3.24, 0, 0], [0, 3.24, 0], [0, 0, 3.39]]}, {"site": "O1", "mean": -1.78, "tensor": [[-1.37, 0, 0], [0, -1.37, 0], [0, 0, -2.6]]}, {"site": "O2", "mean": -1.83, "tensor": [[-2.09, 0.33, 0.24], [0.33, -1.71, -0.14], [0.27, -0.15, -1.69]]}]}, "structure": {"cell": {"a": 5.588, "c": 20.064}, "sites": [["Sr", "3a", 0, 0, 0], ["Sr", "6c", 0, 0, 0.2033], ["As", "6c", 0, 0, 0.4062], ["O", "6c", 0, 0, 0.3226], ["O", "18h", 0.1649, 0.8351, 0.5656]], "relaxed_in": "r²SCAN", "starting_structure": "a calculated one from the Materials Project"}, "ground_state": {"method": "r²SCAN", "program": "dft", "energy_above_hull_meV_per_atom": 0, "magnetic_order": "none"}, "notes_on_the_results": {"notes": ["The remaining notes are on the crystal's structure and ground state.", "Learned potentials relaxed some other structures of this formula and put them higher, and DFT didn't calculate them, so one may still be lower."]}, "run_times": {"this_property": ["HSE06 single point (13 atoms, 16 k-points): 7 s on 16 vCPUs (AMD EPYC).", "HSE06 DFPT permittivity and Born charges with their ground state (13 atoms, 16 k-points, further k-points of its own for the field's response): 27 s on 16 vCPUs (AMD EPYC).", "Together these used 9.1 vCPU-minutes."]}}